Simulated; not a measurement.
{"formula": "AlSb", "space_group": "F-43m", "property": "relaxed structure and ground state", "method": {"name": "rVV10", "program": "VASP 6.6.1", "in_general": "The crystal is relaxed with density functional theory in VASP, a plane-wave PAW code, using rVV10, a nonlocal van der Waals functional, with spin. DFT starts from a learned potential's guess (PET-MAD or PET-OMat) where that lies near the starting structure, and from the starting structure too where the guess goes far. A few collinear magnetic orders are tried wherever a moment survives, and the relaxation keeps the starting symmetry unless such an order lowers it. All this is at 0 K, for perfectly ordered crystals, without zero-point energy, spin–orbit coupling or a Hubbard U. VASP gives the energies, forces and stresses, and our own optimiser moves the atoms and the cell, with the stress corrected for the finite cutoff."}, "structure": {"cell": {"a": 6.25}, "sites": [["Al", "4a", 0, 0, 0], ["Sb", "4c", 0.25, 0.25, 0.25]], "relaxed_in": "rVV10", "starting_structure": "a measured one from the Crystallography Open Database", "before_relaxation": {"space_group": "F-43m", "cell": {"a": 6.126}, "sites": [["Al", "4a", 0, 0, 0], ["Sb", "4c", 0.25, 0.25, 0.25]]}}, "values": {"volume_Å3_per_atom": 30.52, "density_g_per_cm3": 4.05, "formation_energy_eV_per_atom": -0.177, "band_gap_eV": 1.06, "least_direct_gap_eV": 1.06, "magnetic_order": "none"}, "measured": ["Measured at an unlisted temperature: a = 6.135 Å (Wyckoff, Crystal Structures, volume 1, 1963; COD 9008832). The relaxed volume is 5.7% larger.", "The calculation began from the structure of COD 1010152 (Owen and Preston, Proceedings of the Physical Society of London, 1923, doi:10.1088/1478-7814/36/1/339)."], "notes_on_the_results": {"notes": ["Relaxed AlSb: space group F-43m, 2 atoms in the primitive cell, 30.52 Å³ per atom, 4.05 g/cm³", "Neighbours: Al has 4 Sb at 2.71 Å [tetrahedron]. Sb has 4 Al at 2.71 Å [tetrahedron].", "Formation energy: −0.177 eV per atom, from fcc Al (space group Fm-3m) and rhombohedral Sb (space group R-3m).", "Magnetism: no moments survive from a start with parallel spins.", "Band gap (rVV10): 1.06 eV, direct, at Γ."]}, "run_times": {"this_calculation": ["VASP, rVV10 single point, 2 runs (2 atoms): 11 s (7×7×7 k-mesh) and 12 s (4×4×4 k-mesh, spin-polarised, light settings) on 16 vCPUs (AMD EPYC).", "The learned potential PET-OMat, finite-difference Hessian to precondition DFT's relaxation (2 atoms): 7 s on 4 vCPUs (AMD EPYC).", "VASP, rVV10 relaxation (2 atoms, 6×6×6 k-mesh, 3 steps): 32 s on 16 vCPUs (AMD EPYC).", "VASP, rVV10 single point with band energies (2 atoms, 5×5×5 k-mesh, bands at 61 k-points): 20 s on 16 vCPUs (Intel Xeon).", "Together these used 20 vCPU-minutes."]}}